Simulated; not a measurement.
{"formula": "RbMgAsO4·6H2O", "space_group": "Pmn2_1", "property": "one free layer's structure and bands, and the energy to peel it off the crystal", "method": {"name": "r²SCAN+rVV10, with HSE06 for the gap that is marked so", "program": "dft", "known_error": "In our tests its exfoliation energies lay within the wide scatter of measurements for three crystals and 35% under the one measurement for a fourth, the gaps of 11 monolayers were on average a fifth narrower than tunnelling spectra give on a substrate (which itself narrows them), and the ionisation energies of three dichalcogenides were within 0.15 eV of the usual values on a substrate, so that with the narrow gaps their affinities came out 0.4 to 0.6 eV too large, while wide-gap BN's ionisation energy was 1.5 eV too small. Those tests were all without HSE06."}, "notes": ["The layers touch through hydrogen atoms and may be held by hydrogen bonds, which hold none of the crystals in our tests.", "The layer's values leave out spin–orbit coupling.", "The shortest contact between the crystal's layers is H–O.", "The layer was relaxed with about 14 Å of vacuum between its images, keeping its symmetry, and wasn't tested for distortions or unstable vibrations.", "The space group and the ground state are the bulk crystal's, as are the sizes of the errors in the later notes, though their warnings about the method hold for the layer too.", "The remaining notes are on the crystal's structure and ground state.", "The gap in r²SCAN+rVV10 is typically 20 to 30% too narrow, by our tests."], "caution": "Some of these results are doubtful; see the notes after them.", "values": {"exfoliation_energy_meV_per_Å2": null, "exfoliation_energy_without_relaxing_the_layer_meV_per_Å2": 212.8, "layer_band_gap_eV": null, "layer_spacing_in_the_crystal_Å": 6.16, "shortest_contact_between_layers_Å": 1.6}, "structure": {"free_layer": {"layer_group_in_its_standard_setting": "pm2_1n", "cell": {"a": 7.002, "b": 10.99, "gamma": 90.0}, "columns": ["element", "x", "y", "height_Å"], "atoms": [["Rb", 0.0, 0.0791, -1.417], ["Rb", 0.5, 0.5791, 1.417], ["Mg", 0.0, 0.6423, -2.387], ["Mg", 0.5, 0.1423, 2.387], ["H", 0.1091, 0.6774, -4.731], ["H", 0.8909, 0.6774, -4.731], ["H", 0.3294, 0.7269, -2.336], ["H", 0.6706, 0.7269, -2.336], ["H", 0.2204, 0.8401, -2.127], ["H", 0.7796, 0.8401, -2.127], ["H", 0.1483, 0.4349, -1.809], ["H", 0.8517, 0.4349, -1.809], ["H", 0.3021, 0.5376, -1.536], ["H", 0.6979, 0.5376, -1.536], ["H", 0.5, 0.1007, -0.355], ["H", 0.5, 0.2433, -0.184], ["H", 0.0, 0.7433, 0.184], ["H", 0.0, 0.6008, 0.355], ["H", 0.1979, 0.0376, 1.536], ["H", 0.8021, 0.0376, 1.536], ["H", 0.3517, 0.9349, 1.809], ["H", 0.6483, 0.9349, 1.809], ["H", 0.2796, 0.3401, 2.127], ["H", 0.7204, 0.3401, 2.127], ["H", 0.1706, 0.2269, 2.336], ["H", 0.8294, 0.2269, 2.336], ["H", 0.3909, 0.1774, 4.731], ["H", 0.6091, 0.1774, 4.731], ["As", 0.5, 0.8496, -0.434], ["As", 0.0, 0.3496, 0.434], ["O", 0.0, 0.6271, -4.527], ["O", 0.2127, 0.766, -2.712], ["O", 0.7873, 0.766, -2.712], ["O", 0.208, 0.5113, -2.181], ["O", 0.792, 0.5113, -2.181], ["O", 0.0, 0.3331, -1.26], ["O", 0.5, 0.7068, -1.142], ["O", 0.3019, 0.9275, -0.895], ["O", 0.6981, 0.9275, -0.895], ["O", 0.0, 0.6671, -0.288], ["O", 0.5, 0.1671, 0.288], ["O", 0.1981, 0.4275, 0.895], ["O", 0.8019, 0.4275, 0.895], ["O", 0.0, 0.2068, 1.142], ["O", 0.5, 0.8331, 1.26], ["O", 0.292, 0.0113, 2.181], ["O", 0.708, 0.0113, 2.181], ["O", 0.2873, 0.266, 2.712], ["O", 0.7127, 0.266, 2.712], ["O", 0.5, 0.1271, 4.527]], "relaxed_in": "r²SCAN+rVV10"}, "bulk_crystal": {"cell": {"a": 6.858, "b": 6.162, "c": 11.398}, "sites": [["Rb", "2a", 0, 0.1627, 0.01], ["Mg", "2a", 0, 0.1069, 0.3526], ["H", "2a", 0, 0.6564, 0.3855], ["H", "2a", 0, 0.7729, 0.5117], ["H", "4b", 0.1153, 0.4863, 0.235], ["H", "4b", 0.1776, 0.6998, 0.9221], ["H", "4b", 0.1773, 0.9076, 0.7052], ["H", "4b", 0.204, 0.2805, 0.5396], ["H", "4b", 0.2409, 0.8541, 0.2194], ["As", "2a", 0, 0.5219, 0.7174], ["O", "2a", 0, 0.4213, 0.2757], ["O", "2a", 0, 0.5493, 0.8642], ["O", "2a", 0, 0.7701, 0.6523], ["O", "2a", 0, 0.7968, 0.4249], ["O", "4b", 0.2037, 0.3916, 0.6723], ["O", "4b", 0.2092, 0.0081, 0.2355], ["O", "4b", 0.2233, 0.2087, 0.4626]], "relaxed_in": "r²SCAN+rVV10", "starting_structure": "a calculated one from the Materials Project"}}, "ground_state": {"method": "r²SCAN+rVV10", "program": "dft", "energy_above_hull_meV_per_atom": 0, "magnetic_order": "none"}, "notes_on_the_results": {"notes": ["As the free layer relaxes it breaks or forms bonds (O–Rb goes from 5.53 to 2.80 Å), so it's no longer the crystal's layer. The state of the free layer is in doubt, since its cell was still changing at our limit on its steps. So the relaxed layer's figures are unreliable, and none is given as a value. Its structure is given as its runs left it.", "The layer changes its shape when it's freed, with atoms moving by up to 4.6 Å.", "In the search for a better stacking of the layers, at least one stacking formed or broke a bond as its atoms relaxed, and is counted as it was before that.", "Where the edges lie is less sure than the gap, since other valleys may come close.", "In HSE06, by the DFT code, at the same positions and without spin–orbit coupling, the layer's gap is 5.27 eV, direct or nearly so. The crystal's gap in HSE06 is 6.32 eV.", "The lowest empty level lies so near the vacuum's that it may be a diffuse state, which spreads out from the layer's faces. Its depth, and so the gap and the affinity, can depend much on the functional."]}, "run_times": {"this_property": ["r²SCAN+rVV10 single point, 12 runs (50 atoms): from 13 s (40 k-points) to 25 s (12 k-points, cell with vacuum) on 16 vCPUs (AMD EPYC), summing to 3.8 min.", "r²SCAN+rVV10 relaxation in a fixed cell, 4 runs (50 atoms): from 49 s (8 k-points, cell with vacuum, 9 steps) to 2.9 min (8 k-points, cell with vacuum, 35 steps) on 16 vCPUs (AMD EPYC), summing to 6.4 min.", "r²SCAN+rVV10 relaxation in a fixed cell, 8 runs (50 atoms, 8 k-points, cell with vacuum): from 1.7 min (10 steps) to 4.8 min (8 steps) on 4 vCPUs, summing to 25 min.", "r²SCAN+rVV10 single point with band energies, 2 runs (50 atoms, 12 k-points, cell with vacuum): 32 s (bands at 8 k-points) and 88 s (bands at 42 k-points) on 16 vCPUs (AMD EPYC).", "HSE06 single point with band energies (50 atoms, 4 k-points, bands at 1 k-point, cell with vacuum): 58 s on 32 vCPUs (AMD EPYC).", "HSE06 single point with band energies (50 atoms, 18 k-points, bands at 1 k-point): 87 s on 16 vCPUs (Intel Xeon).", "Together these used 5.8 vCPU-hours."]}}